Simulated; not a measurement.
{"formula": "V3Mn2Rh", "space_group": "P4/mmm", "property": "Bader charges", "method": {"name": "r²SCAN, with Bader's analysis of the density", "program": "our DFT code", "known_error": "In our tests on over 100 crystals, our DFT code's and VASP's mean charges of an element differed by 0.01 e in the median, and by about 0.3 e at most, in perchlorates, where our DFT code's match a calculation with all the electrons."}, "notes": ["Sites are numbered by element in the order of the structure's list, and are given only where an element's atoms differ by 0.05 e or more.", "A Bader charge is not an oxidation state: in a salt it's usually smaller, and in an alloy it also counts how the atoms share the space.", "Our own script averages the atoms' charges, and gives any maximum of the density on a bond between two like atoms of a non-metal or metalloid to those atoms.", "Electrons between the atoms, as in an electride, count as an atom's unless the density has a maximum there.", "The remaining notes are on the crystal's structure and ground state.", "r²SCAN can give a metal moments that are too large, or that the real one lacks, and can choose the wrong order.", "r²SCAN's large moments on V made several metals' volumes over 5% too large in our tests."], "values": {"mean_charges_e": {"V": 0.76, "Mn": -0.53, "Rh": -1.22}, "charges_of_unlike_sites_e": {"V1": 0.61, "V2": 0.83}, "mean_basin_volumes_Å3": {"V": 11.1, "Mn": 14.6, "Rh": 18.6}}, "structure": {"cell": {"a": 2.973, "c": 9.171}, "sites": [["V", "1a", 0, 0, 0], ["V", "2g", 0, 0, 0.3259], ["Mn", "2h", 0.5, 0.5, 0.1623], ["Rh", "1d", 0.5, 0.5, 0.5]], "relaxed_in": "r²SCAN", "starting_structure": "a calculated one from the Alexandria database"}, "ground_state": {"method": "r²SCAN", "program": "our DFT code", "energy_above_hull_meV_per_atom": 60, "magnetic_order": "ferrimagnetic"}, "run_times": {"this_property": ["Our DFT code, r²SCAN single point with Bader charges (6 atoms, 1,152 k-points, spin-polarised): 85 s on 4 vCPUs (AMD EPYC)."]}}